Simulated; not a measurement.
{"formula": "CaU2O6", "space_group": "Immm", "property": "band gap", "method": {"name": "HSE06, without phonons or spin–orbit coupling", "program": "dft", "known_error": "We have no test on such magnets, and in our tests on four magnetic dioxides of actinides HSE06 missed the measured gap by 0.3 eV on average."}, "notes": ["Whether the gap is direct is judged in the zone of the magnetic cell, which is twice as large as the crystal's primitive cell and folds its bands.", "Spin–orbit coupling, which is left out, splits a partly filled f shell, and may change this gap markedly.", "The remaining notes are on the crystal's structure and ground state.", "The ground state's moments on uranium are the spins alone, without the orbital moments that spin–orbit coupling brings. The real moments on uranium, and their order, may be quite different, or they may vanish.", "r²SCAN+U can choose the wrong magnetic order, or give one to a crystal that really has none."], "structure": {"cell": {"a": 4.022, "b": 5.338, "c": 10.8}, "sites": [["Ca", "2a", 0, 0, 0], ["U", "4i", 0, 0, 0.3325], ["O", "4h", 0, 0.2335, 0.5], ["O", "8l", 0, 0.2589, 0.1771]], "relaxed_in": "r²SCAN+U (U = 1 eV on uranium)", "starting_structure": "a calculated one, made by putting other elements into a structure from the Materials Project or the Crystallography Open Database and relaxing it with the learned potential PET-OMat"}, "values": {"band_gap_eV": 2.56, "gap_type": "direct", "least_direct_gap_eV": 2.56, "band_gap_with_spin_orbit_eV": null, "sizes_of_the_largest_moments_within_atomic_spheres_μB": {"U": 0.88}}, "ground_state": {"method": "r²SCAN+U", "program": "dft", "energy_above_hull_meV_per_atom": 1, "band_gap_eV": 1.22, "band_gap_with_spin_orbit_eV": 1.04, "magnetic_order": "antiferromagnetic"}, "notes_on_the_results": {"notes": ["HSE06 with spin–orbit coupling isn't set up here for magnets. The change that the coupling makes in r²SCAN+U would leave a gap of 2.38 eV, but what it does to this partly filled shell there needn't hold in HSE06."]}, "run_times": {"this_property": ["HSE06 single point with band energies, 2 runs (18 atoms, 30 k-points, bands at 5 k-points, spin-polarised): 4.3 to 5.0 min each on 16 vCPUs (AMD EPYC).", "PBEsol+U single point, 2 runs (18 atoms, 18 k-points, spin-polarised): 13 to 19 s each on 4 vCPUs (AMD EPYC).", "PBEsol+U search for the lowest filling of the orbitals (18 atoms, 18 k-points, spin-polarised, light settings): 57 s on 4 vCPUs (AMD EPYC).", "Together these used 2.6 vCPU-hours."]}}